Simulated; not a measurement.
{"material": "amorphous SiO₂/largely crystalline HfO₂ with an oxide layer of 75% Li and 25% Ta", "family": "dipole layers between amorphous silica and largely crystalline hafnia", "design": {"dopant": "Ta", "codopant": "Li", "share": 75}, "added_cations_1e14_per_cm2": {"Li": 5.44, "Ta": 1.81}, "method": "Learned potentials made this structure. NEP89 quenched the two films, and PET-MAD relaxed them, and then, with every mass set to 25 u, melted the middle of the stack at 5000 K, held it at 3200 K for 4.5 ps, cooled it to 1400 K in 9 ps and then to 100 K, and relaxed it. r²SCAN at 500 eV (PAW, Γ point, dipole correction) then relaxed it for up to 12 steps, towards 0.12 eV/Å. Atoms tagged 0 stayed where the potentials put them, and those tagged 2 moved as one body. The undoped stacks' and crystalline oxides' values were calculated beforehand in the DFT code, with the same PAW files. A threshold shift is the vacuum step of a blank, which is the same stack with a layer of HfO₂, less this stack's.", "check_against_measurements": "This method missed its check: for six elements, differences between mean shifts were 0.32 V off, where 0.25 was allowed and predicting no change gives 0.44. That supports a large change's direction, and not its size. The other quantities are unchecked. No measured shift was compared for Li.", "limits": "There is no silicon channel, gate metal or fixed charge, and the layer was put at the interface by hand. The potentials have no explicit long-range electrostatics. PET-MAD's energies favour large dipoles more than r²SCAN's do, so it probably exaggerates differences between layers. The slab's free faces can set its gap. The melt's height is fixed by an assumed volume for each oxide, which the added thickness mostly repeats.", "note": "This is one small glass. Its step scatters from glass to glass by 0.6 to 1.2 V, depending on the layer, so only the mean of many is a prediction. A state's shares are as the DFT code divides it among the atoms, and another division would give other shares.", "zero_of_the_shifts": "The blank only adds HfO₂ to HfO₂, which should shift nothing, yet its vacuum step lies 0.26 ± 0.05 V from that of the stack with no layer, for an unknown cause. So the zero of these shifts is unsure by about that much, and those from the blank were mostly more negative than the measured ones.", "threshold_shift_of_all_cells_V": {"mean": -0.899, "standard_error": 0.077, "cells": 127, "mean_from_the_stack_with_no_layer": -0.644}, "r2SCAN": {"vacuum_step_hafnia_less_silica_eV": -0.168, "slab_gap_eV": 3.919, "highest_filled_state_shares": {"O": 0.96, "Si": 0.0, "Hf": 0.04, "Li": 0.0, "Ta": 0.0}, "lowest_empty_state_shares": {"O": 0.35, "Si": 0.02, "Hf": 0.21, "Li": 0.0, "Ta": 0.42}, "threshold_shift_V": -1.672, "largest_force_left_eV_per_angstrom": 0.119, "dopants": {"Li": {"effective_coordination_number": 3.06, "oxygen_bond_angstrom": 1.927, "share_of_its_oxygens_on_Si": 0.59, "share_of_its_oxygens_on_Hf": 0.53}, "Ta": {"effective_coordination_number": 4.37, "oxygen_bond_angstrom": 1.906, "share_of_its_oxygens_on_Si": 0.11, "share_of_its_oxygens_on_Hf": 0.89}}, "Si_O_Si_bridges": 42, "oxygens_on_one_Si": 13, "O_O_bonds": 0}, "structure_from_the_learned_potentials": {"cell_angstrom": [10.5, 10.5, 28.0], "elements": "O Si O Si O O Si Si O Si O Si O O O O Si O O O O Si Si O O O Si O O O O O Si O O O O Si O O O O Si O O Si Si Si O O O Si O O Si O O O O O O Si Si O O O O O Si Si Si Si O Hf O O Hf O O O Hf Hf O O O Hf O Hf O Hf O O Hf O O O O Hf O O O O O Hf Hf O O Hf Hf O O Hf Hf O Hf O O Hf O O O O O O O O Hf O Hf O Hf O O O O O O Hf O O O Hf Hf Hf Li O O Ta O O Ta Li Li Li O O Li O O Li", "tags": "0011100001111100010101111001100101010111011010111111001101100000000000111122222221121211112122221211111121212222222221211112222111221212111121111111111111111111", "positions_angstrom": [[10.264, 2.8, 5.399], [2.263, 7.018, 6.944], [1.342, 5.447, 16.972], [8.906, 10.196, 10.798], [3.436, 8.629, 12.298], [3.798, 2.827, 8.189], [10.419, 5.594, 7.439], [8.931, 3.667, 5.908], [3.517, 6.931, 5.941], [4.931, 8.304, 11.792], [4.924, 0.651, 10.509], [4.393, 1.513, 11.76], [6.908, 3.862, 11.363], [5.296, 8.686, 10.198], [2.628, 7.058, 8.524], [5.298, 7.05, 7.765], [6.586, 6.3, 8.357], [8.749, 9.875, 12.358], [7.691, 7.498, 8.422], [9.572, 6.648, 10.648], [1.378, 5.684, 6.761], [9.177, 5.865, 11.999], [2.375, 9.845, 12.473], [8.743, 2.696, 9.754], [10.12, 0.716, 10.382], [4.754, 1.205, 6.247], [3.985, 2.627, 6.584], [7.423, 0.095, 10.229], [7.621, 6.243, 12.184], [5.816, 10.239, 8.218], [1.142, 0.468, 6.03], [2.999, 4.547, 14.453], [9.658, 3.0, 8.469], [1.491, 9.657, 13.824], [2.437, 2.69, 6.036], [7.509, 1.547, 14.95], [10.167, 6.987, 8.216], [6.243, 5.567, 11.628], [3.138, 0.793, 12.49], [2.17, 1.431, 9.805], [7.506, 3.908, 5.122], [1.542, 9.728, 11.085], [5.941, 10.15, 9.811], [3.308, 9.922, 7.34], [9.487, 4.308, 11.693], [5.055, 7.336, 6.177], [1.099, 0.222, 9.874], [9.127, 7.502, 9.31], [6.272, 5.62, 9.832], [8.266, 2.078, 12.405], [9.307, 8.977, 9.814], [0.853, 10.124, 15.276], [1.452, 8.335, 6.436], [1.031, 9.946, 8.436], [2.91, 2.881, 9.64], [7.793, 10.017, 19.299], [5.306, 8.948, 5.954], [2.086, 4.168, 9.805], [5.067, 6.715, 11.731], [5.923, 6.235, 5.312], [10.247, 4.506, 8.622], [1.723, 9.815, 7.014], [6.281, 4.722, 5.883], [6.855, 5.044, 7.372], [4.933, 3.802, 5.955], [8.547, 2.899, 7.291], [9.44, 5.187, 6.218], [0.447, 2.175, 7.884], [0.943, 2.064, 6.315], [4.836, 10.209, 6.912], [9.686, 5.018, 14.788], [8.447, 3.161, 11.251], [4.228, 5.309, 19.21], [5.805, 8.312, 15.745], [0.634, 6.442, 22.815], [0.629, 8.883, 22.876], [9.384, 2.495, 22.454], [2.38, 6.491, 20.856], [4.13, 6.44, 22.813], [2.381, 1.243, 20.872], [2.38, 7.737, 22.445], [5.344, 1.62, 16.085], [1.284, 2.548, 17.744], [9.381, 9.216, 21.063], [3.492, 2.154, 16.165], [5.883, 2.495, 22.454], [2.054, 7.824, 18.214], [5.879, 9.559, 18.65], [6.121, 6.013, 16.442], [9.274, 2.291, 15.756], [5.878, 6.495, 20.855], [3.849, 4.946, 16.811], [0.633, 5.078, 21.338], [2.381, 3.961, 21.057], [7.632, 8.884, 22.878], [0.632, 3.64, 22.873], [5.511, 10.27, 15.157], [9.381, 7.739, 22.446], [7.527, 5.316, 18.895], [7.552, 8.659, 14.663], [9.268, 0.897, 17.341], [7.251, 8.677, 17.255], [4.023, 10.226, 19.278], [9.447, 5.534, 18.107], [4.131, 10.33, 21.354], [0.578, 10.427, 19.049], [9.384, 6.491, 20.859], [2.165, 3.684, 16.193], [7.633, 10.331, 21.356], [5.883, 3.966, 21.059], [7.633, 1.198, 22.831], [2.382, 2.493, 22.454], [0.631, 10.33, 21.355], [9.385, 3.961, 21.055], [7.635, 5.078, 21.336], [0.635, 1.196, 22.831], [4.13, 8.882, 22.874], [10.259, 1.939, 18.712], [4.133, 1.196, 22.83], [5.912, 0.778, 17.774], [5.902, 3.292, 17.743], [8.414, 4.005, 14.567], [5.548, 1.686, 12.888], [5.883, 9.22, 21.067], [7.635, 3.64, 22.869], [5.882, 1.247, 20.872], [5.881, 7.738, 22.445], [10.27, 9.045, 15.924], [9.037, 9.31, 17.834], [2.036, 10.173, 16.398], [4.131, 5.077, 21.337], [2.38, 9.216, 21.063], [4.682, 8.548, 17.391], [9.382, 1.242, 20.873], [9.73, 7.507, 18.174], [7.63, 6.443, 22.809], [0.266, 3.821, 15.139], [2.364, 9.736, 18.275], [0.584, 5.114, 19.267], [5.674, 4.85, 13.116], [4.131, 3.638, 22.87], [6.804, 3.15, 13.518], [7.212, 10.26, 13.647], [2.351, 5.95, 18.601], [5.894, 2.071, 19.177], [9.874, 6.062, 13.491], [4.633, 7.072, 14.637], [5.775, 5.058, 18.026], [5.936, 9.269, 12.552], [9.264, 3.429, 17.574], [4.635, 5.216, 14.935], [5.645, 3.599, 9.741], [0.623, 7.383, 16.715], [4.088, 7.845, 9.031], [5.653, 3.469, 15.154], [4.071, 2.882, 10.892], [1.906, 5.887, 9.697], [9.406, 6.006, 16.035], [0.113, 1.051, 15.023], [9.148, 7.785, 14.9]]}, "structure_after_r2SCAN": {"cell_angstrom": [10.5, 10.5, 28.0], "elements": "O Si O Si O O Si Si O Si O Si O O O O Si O O O O Si Si O O O Si O O O O O Si O O O O Si O O O O Si O O Si Si Si O O O Si O O Si O O O O O O Si Si O O O O O Si Si Si Si O Hf O O Hf O O O Hf Hf O O O Hf O Hf O Hf O O Hf O O O O Hf O O O O O Hf Hf O O Hf Hf O O Hf Hf O Hf O O Hf O O O O O O O O Hf O Hf O Hf O O O O O O Hf O O O Hf Hf Hf Li O O Ta O O Ta Li Li Li O O Li O O Li", "tags": "0011100001111100010101111001100101010111011010111111001101100000000000111122222221121211112122221211111121212222222221211112222111221212111121111111111111111111", "positions_angstrom": [[10.264, 2.8, 5.399], [2.263, 7.018, 6.944], [1.346, 5.517, 16.772], [8.917, 10.258, 10.726], [3.504, 8.663, 12.158], [3.798, 2.827, 8.189], [10.419, 5.594, 7.439], [8.931, 3.667, 5.908], [3.517, 6.931, 5.941], [5.007, 8.28, 11.752], [4.868, 0.542, 10.524], [4.427, 1.5, 11.738], [6.949, 3.874, 11.326], [5.434, 8.632, 10.166], [2.628, 7.058, 8.524], [5.298, 7.05, 7.765], [6.586, 6.3, 8.357], [8.816, 9.878, 12.269], [7.691, 7.498, 8.422], [9.631, 6.813, 10.633], [1.378, 5.684, 6.761], [9.207, 5.94, 11.904], [2.437, 9.856, 12.393], [8.717, 2.688, 9.718], [10.143, 0.77, 10.332], [4.754, 1.205, 6.247], [3.985, 2.627, 6.584], [7.407, 0.189, 10.238], [7.645, 6.291, 12.081], [5.816, 10.239, 8.218], [1.142, 0.468, 6.03], [3.125, 4.536, 14.253], [9.658, 3.0, 8.469], [1.587, 9.598, 13.736], [2.437, 2.69, 6.036], [7.592, 1.572, 14.849], [10.167, 6.987, 8.216], [6.266, 5.57, 11.59], [3.157, 0.822, 12.476], [2.184, 1.457, 9.784], [7.506, 3.908, 5.122], [1.552, 9.753, 11.043], [5.962, 10.142, 9.805], [3.308, 9.922, 7.34], [9.506, 4.396, 11.533], [5.055, 7.336, 6.177], [1.116, 0.254, 9.847], [9.133, 7.576, 9.267], [6.27, 5.6, 9.806], [8.372, 2.119, 12.357], [9.254, 9.088, 9.662], [1.008, 10.171, 15.162], [1.452, 8.335, 6.436], [1.031, 9.946, 8.436], [2.937, 2.896, 9.638], [8.086, 10.146, 19.085], [5.306, 8.948, 5.954], [2.135, 4.195, 9.816], [5.057, 6.685, 11.671], [5.923, 6.235, 5.312], [10.247, 4.506, 8.622], [1.723, 9.815, 7.014], [6.281, 4.722, 5.883], [6.855, 5.044, 7.372], [4.933, 3.802, 5.955], [8.547, 2.899, 7.291], [9.44, 5.187, 6.218], [0.447, 2.175, 7.884], [0.943, 2.064, 6.315], [4.836, 10.209, 6.912], [9.759, 5.048, 14.632], [8.49, 3.199, 11.202], [4.552, 5.456, 19.007], [5.953, 8.298, 15.667], [0.98, 6.57, 22.603], [0.974, 9.012, 22.664], [9.729, 2.624, 22.242], [2.725, 6.619, 20.644], [4.475, 6.569, 22.601], [2.726, 1.371, 20.66], [2.725, 7.865, 22.233], [5.466, 1.623, 15.921], [1.485, 2.638, 17.592], [9.726, 9.344, 20.851], [3.619, 2.188, 15.964], [6.228, 2.624, 22.242], [2.32, 7.827, 17.97], [6.158, 9.677, 18.502], [6.208, 6.08, 16.406], [9.408, 2.304, 15.608], [6.223, 6.623, 20.644], [3.774, 4.98, 16.659], [0.978, 5.206, 21.126], [2.726, 4.089, 20.845], [7.977, 9.012, 22.666], [0.977, 3.768, 22.661], [5.629, 10.262, 15.041], [9.726, 7.867, 22.235], [7.95, 5.371, 18.794], [7.704, 8.695, 14.595], [9.517, 0.892, 17.142], [7.434, 8.649, 17.166], [4.322, 10.374, 19.087], [9.871, 5.568, 17.866], [4.476, 10.458, 21.142], [0.911, 10.494, 18.86], [9.729, 6.619, 20.647], [2.244, 3.688, 15.982], [7.978, 10.46, 21.145], [6.228, 4.094, 20.847], [7.978, 1.326, 22.619], [2.727, 2.621, 22.242], [0.976, 10.458, 21.143], [9.73, 4.09, 20.843], [7.98, 5.206, 21.124], [0.98, 1.324, 22.619], [4.475, 9.01, 22.663], [10.487, 1.927, 18.535], [4.478, 1.324, 22.618], [6.18, 0.883, 17.585], [6.138, 3.448, 17.639], [8.489, 4.047, 14.409], [5.618, 1.674, 12.825], [6.228, 9.348, 20.855], [7.98, 3.768, 22.657], [6.227, 1.375, 20.66], [6.226, 7.866, 22.233], [10.419, 9.09, 15.774], [9.257, 9.308, 17.636], [2.208, 10.2, 16.261], [4.476, 5.205, 21.126], [2.726, 9.344, 20.852], [4.839, 8.696, 17.273], [9.727, 1.37, 20.661], [10.025, 7.548, 17.973], [7.975, 6.571, 22.597], [0.349, 3.851, 14.938], [2.692, 9.727, 18.105], [0.948, 5.162, 19.082], [5.747, 4.871, 13.068], [4.476, 3.767, 22.658], [6.872, 3.171, 13.448], [7.294, 10.265, 13.577], [2.649, 5.954, 18.315], [6.115, 2.165, 18.972], [9.95, 6.113, 13.356], [4.749, 7.08, 14.564], [6.197, 5.18, 18.038], [6.028, 9.187, 12.541], [9.469, 3.42, 17.389], [4.694, 5.225, 14.882], [5.675, 3.602, 9.71], [0.937, 7.508, 16.545], [4.127, 7.708, 9.13], [5.765, 3.521, 15.093], [4.136, 2.858, 10.848], [1.887, 5.912, 9.734], [9.464, 6.039, 15.856], [0.306, 1.11, 14.867], [9.321, 7.799, 14.756]]}, "run_times": ["melt and quench of 2 cells with the learned potential PET-MAD, 64 runs (160 atoms): 2,686 to 5,239 s each on 4 vCPUs (AMD EPYC, Intel Xeon).", "r²SCAN relaxation, 127 runs (160 atoms): 99 to 911 s each on 16 vCPUs (AMD EPYC, Intel Xeon).", "HSE06 single point, 3 runs (160 atoms): 622 to 738 s each on 16 vCPUs (Intel Xeon)."]}